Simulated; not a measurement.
{"property": "hyperfine couplings of a paramagnetic defect, as ESR and ENDOR would see them", "host": "bulk hexagonal BN", "formula": "BN", "defect": "C on a site of N next to C on a site of N", "symbol": "C_N–C_N", "charge": 1, "spin_S": "1/2", "method": "Every coupling is calculated by DFT, and not measured, in the plane-wave PAW program VASP 6.6.1 (a patched build), with the tensors as in Szász, Hornos, Marsman and Gali (Phys. Rev. B 88, 075202). Each is under its method's name: the screened hybrid HSE06; DD-PBE0, an unscreened hybrid with a share of 1/ε∞ = 0.262 of exact exchange (with ε∞ from r²SCAN in our DFT code); the meta-GGA r²SCAN; or the GGA PBEsol. With less exact exchange a trapped carrier tends to spread further. The cell has 168 sites, on the measured lattice (Wyckoff, Crystal Structures, volume 1, 1963), with the Γ point alone, a cutoff of 400 eV and the PAW files B, C and N. The starting structure and the spin came from an earlier search over sites, shapes and spins, in r²SCAN and HSE06 in our DFT code. HSE06 relaxed it at that spin, aiming at forces under 0.05 eV/Å. Each method was then made self-consistent at that one structure and spin, from HSE06's orbitals. The contact term includes VASP's perturbative term for the core's polarisation at B, C and N, which VASP finds with a GGA's potential in every method. The calculation is scalar-relativistic, with no spin–orbit coupling, and so has no g shift and no orbital term. It has no vibrations either. Nuclear spins, moments and abundances are from EasySpin's table, after Stone (IAEA INDC(NDS)-0658 and 0650).", "lab_check": "For nuclei other than transition-metal guests' own, the method passed its check against 73 measured couplings of 45 centres: HSE06's median error in a coupling's size was 7%, with 65 within 30%. DD-PBE0's was 7%, r²SCAN's 10% and PBEsol's 19%. HSE06's median error in 16 measured quadrupole couplings' sizes was 8%, and 58 of 71 centres had the point group of their source's model. Signs weren't checked, and many of the measured values were read from abstracts or from others' tables. Another 8 measured centres have no finished calculation.", "known_error": "In tests in HSE06 on a few centres, the largest coupling of the atom with the most spin changed by up to 7% in a cell twice as large (5 centres, in SiC, AlN, Si₃N₄ and HfO₂), by up to 3% with a higher cutoff and finer grids (9 centres), and by under 1% when relaxed further (10). In the first two of those tests, weaker couplings changed by up to 11% and 6%. All of those were at the Γ point. For five more centres in smaller cells of InGaZnO₄, In₂O₃ and ZnO, three of them at a mean-value point, the higher cutoff and finer grids changed none by over 4%. In narrower gaps the spin reaches further, and the errors are larger: for Se⁺ in Si, in PBEsol, 512 sites on a mesh changed the nearest Si's coupling by about 20%, and a weaker one by over a factor of two. Each PAW file was tested on a few small radicals or free ions, against all-electron X2C in PySCF in the same functional, with the coupling's operator by our own code. Each isotope below has VASP's error in a for the worst test with s-like spin, and for the worst with pure p or d spin, whose a comes from polarisation alone, where there was such a test. Those errors are percentages of the all-electron HSE06 value, and a positive one lies on the side away from zero. With p or d spin, much of r²SCAN's and PBEsol's difference from HSE06 in a is this error in the core's treatment, so b and the atoms' spins compare the functionals more fairly. The field gradients weren't tested in that way. Quadrupole couplings of B, Zn, Ga, Ge and In may be somewhat off. Searching 61 defects again, with three times the random moves, found a lower state at 7 of their 183 stable charges (4%).", "definitions": "Couplings are for H = S·A·I, with the state's whole spin S, and include the sign of the isotope's magnetic moment. The isotropic part a is the contact term. The axial part b is half of the dipolar principal value of largest size, so an axial tensor has a + 2b along its axis and a − b across it. At g = 2, 28.0 MHz splits a line by 1 mT. Vzz is the electric field gradient's principal value of largest size, and η is |Vxx − Vyy|/|Vzz|. In the methods other than HSE06, b and Vzz are from the principal values whose axes lie nearest to HSE06's. An atom's spin is the net spin, in electrons, of all the space that is nearer to it than to any other atom, so a vacancy's is shared among its neighbours. The parts by angular momentum are those within its PAW sphere, which misses much of a diffuse orbital and can take in some of a neighbour's. Places are in Å from the defect's middle. They and the axes are in the Cartesian frame of the primitive cell below. A small v is a vacancy.", "structure_in_HSE06": {"in_words": "One C lies on a 3-fold site of N, with 3 B at 1.51 to 1.54 Å. One C lies on a 3-fold site of N, with 3 B at 1.51 to 1.54 Å. Those two atoms are 2.55 Å apart.", "atoms_as_element_x_y_z_spin": ["C 0.64 1.11 0.00 0.27", "C -0.64 -1.11 0.00 0.27", "B 0.69 -0.40 0.00 0.06", "B -0.64 -2.63 -0.01 0.01", "B 1.96 1.87 0.00 0.01", "B -0.71 1.85 0.00 0.01", "B -1.96 -0.32 0.00 0.01"]}, "spin_on_all_atoms_by_element": {"HSE06": {"B": 0.14, "C": 0.55, "N": 0.32}, "DD-PBE0": {"B": 0.14, "C": 0.55, "N": 0.31}, "r²SCAN": {"B": 0.1, "C": 0.56, "N": 0.34}, "PBEsol": {"B": 0.09, "C": 0.37, "N": 0.54}}, "isotopes": {"¹³C": {"I": "1/2", "γ/2π_MHz/T": 10.708, "natural_abundance_percent": 1.07, "tests_on_radicals": {"with s-like spin": {"all_electron_a_in_HSE06_MHz": 288, "VASP's_error_percent": {"HSE06": 1, "r²SCAN": 9, "PBEsol": 5}}, "with pure p spin": {"all_electron_a_in_HSE06_MHz": 83.2, "VASP's_error_percent": {"HSE06": 5, "r²SCAN": 40, "PBEsol": 19}}, "VASP's_error_in_b_in_HSE06_percent": 3}}, "¹¹B": {"I": "3/2", "γ/2π_MHz/T": 13.663, "Q_barn": 0.04059, "natural_abundance_percent": 80.1, "tests_on_radicals": {"with s-like spin": {"all_electron_a_in_HSE06_MHz": 375, "VASP's_error_percent": {"HSE06": 1, "r²SCAN": 2, "PBEsol": 4}}, "with pure p spin": {"all_electron_a_in_HSE06_MHz": -22.0, "VASP's_error_percent": {"HSE06": 99, "r²SCAN": -81, "PBEsol": 5}}, "VASP's_error_in_b_in_HSE06_percent": 2}}, "¹⁴N": {"I": "1", "γ/2π_MHz/T": 3.078, "Q_barn": 0.02044, "natural_abundance_percent": 99.632, "tests_on_radicals": {"with s-like spin": {"all_electron_a_in_HSE06_MHz": 127, "VASP's_error_percent": {"HSE06": 2, "r²SCAN": 13, "PBEsol": 5}}, "with pure p spin": {"all_electron_a_in_HSE06_MHz": 26.2, "VASP's_error_percent": {"HSE06": 6, "r²SCAN": 67, "PBEsol": 22}}, "VASP's_error_in_b_in_HSE06_percent": 3}}}, "about_the_shells": "No symmetry was imposed on the runs. The approximate point group has those of the crystal's operations that keep the nearby atoms within 0.07 Å (0.2 Å in a flexible network, if its bonds match), and the main spins and their couplings within 15%, in HSE06 or on a mesh if one was run. Spins and tensors are averaged over it, since the supercell and its k-point often have less symmetry than the defect. Where they split like nuclei by more than that, the group found is too low. A shell is the nuclei of one element that lie about as far from the defect's middle and whose principal values match within about 5% of the largest, by symmetry or by chance. Its values are their mean, and its place, neighbours and axis are those of one of them. Only the defect's own atoms, those with the most spin and the most strongly coupled are given, and none that lies nearly as close to the defect's image in the next cell. The values are for one frozen structure, whose spin can be gathered on fewer atoms than ESR finds. A real centre that hops or tunnels between like distortions shows their average, and one on another of the host's sites may differ.", "approximate_point_group": "C2v", "shells": [{"nucleus": "¹³C", "count": 2, "role": "the defect's own and the one with the most spin in HSE06", "place_Å": "0.64 1.11 0.00", "neighbours": "3 B at 1.51 to 1.54 Å", "spin_on_each_atom": {"HSE06": 0.274, "DD-PBE0": 0.277, "r²SCAN": 0.281, "PBEsol": 0.186}, "spin_in_its_sphere_in_HSE06": {"s": 0.007, "p": 0.133}, "isotropic_a_MHz": {"HSE06": 13.2, "DD-PBE0": 13.3, "r²SCAN": 40.5, "PBEsol": 8.31}, "core's_part_of_a_in_HSE06_MHz": -26.4, "axial_b_MHz": {"HSE06": 23.9, "DD-PBE0": 24.1, "r²SCAN": 25.5, "PBEsol": 16.5}, "principal_values_in_HSE06_MHz": [61.0, -11.1, -10.2], "axis_of_b_in_HSE06": "0.00 0.00 1.00"}, {"nucleus": "¹¹B", "count": 1, "place_Å": "0.69 -0.40 0.00", "from_the_nearest_atom_with_the_most_spin_Å": 1.51, "neighbours": "1 N at 1.42 Å and 2 C at 1.51 Å", "spin_on_each_atom": {"HSE06": 0.064, "DD-PBE0": 0.065, "r²SCAN": 0.043, "PBEsol": 0.041}, "spin_in_its_sphere_in_HSE06": {"s": -0.002, "p": 0.019}, "isotropic_a_MHz": {"HSE06": -17.3, "DD-PBE0": -17.3, "r²SCAN": -19.8, "PBEsol": -11.1}, "core's_part_of_a_in_HSE06_MHz": -2.87, "axial_b_MHz": {"HSE06": 2.81, "DD-PBE0": 2.92, "r²SCAN": 1.88, "PBEsol": 1.66}, "principal_values_in_HSE06_MHz": [-20.2, -20.1, -11.7], "axis_of_b_in_HSE06": "0.00 0.00 1.00", "quadrupole_coupling_eQVzz/h_MHz": {"HSE06": 4.23, "DD-PBE0": 4.24, "r²SCAN": 4.36, "PBEsol": 4.06}, "η_in_HSE06": 0.14}, {"nucleus": "¹⁴N", "count": 1, "place_Å": "1.92 -1.11 0.00", "from_the_nearest_atom_with_the_most_spin_Å": 2.56, "neighbours": "3 B at 1.42 to 1.46 Å", "spin_on_each_atom": {"HSE06": 0.124, "DD-PBE0": 0.124, "r²SCAN": 0.121, "PBEsol": 0.113}, "spin_in_its_sphere_in_HSE06": {"s": 0.003, "p": 0.088}, "isotropic_a_MHz": {"HSE06": 4.54, "DD-PBE0": 4.51, "r²SCAN": 7.45, "PBEsol": 2.18}, "core's_part_of_a_in_HSE06_MHz": -6.67, "axial_b_MHz": {"HSE06": 6.68, "DD-PBE0": 6.68, "r²SCAN": 6.48, "PBEsol": 5.85}, "principal_values_in_HSE06_MHz": [17.9, -2.35, -1.94], "axis_of_b_in_HSE06": "0.00 0.00 1.00", "quadrupole_coupling_eQVzz/h_MHz": {"HSE06": 1.1, "DD-PBE0": 1.08, "r²SCAN": 1.15, "PBEsol": 1.27}, "η_in_HSE06": 0.76}, {"nucleus": "¹⁴N", "count": 1, "place_Å": "-1.95 1.12 0.00", "from_the_nearest_atom_with_the_most_spin_Å": 2.59, "neighbours": "3 B at 1.44 Å", "spin_on_each_atom": {"HSE06": 0.1, "DD-PBE0": 0.099, "r²SCAN": 0.104, "PBEsol": 0.101}, "spin_in_its_sphere_in_HSE06": {"s": 0.003, "p": 0.071}, "isotropic_a_MHz": {"HSE06": 4.0, "DD-PBE0": 3.99, "r²SCAN": 6.52, "PBEsol": 2.21}, "core's_part_of_a_in_HSE06_MHz": -5.43, "axial_b_MHz": {"HSE06": 5.37, "DD-PBE0": 5.32, "r²SCAN": 5.58, "PBEsol": 5.25}, "principal_values_in_HSE06_MHz": [14.7, -1.51, -1.22], "axis_of_b_in_HSE06": "0.00 0.00 1.00", "quadrupole_coupling_eQVzz/h_MHz": {"HSE06": 0.91, "DD-PBE0": 0.89, "r²SCAN": 1.02, "PBEsol": 1.17}, "η_in_HSE06": 0.28}, {"nucleus": "¹¹B", "count": 2, "place_Å": "-1.96 -0.32 0.00", "from_the_nearest_atom_with_the_most_spin_Å": 1.54, "neighbours": "2 N at 1.42 to 1.44 Å and 1 C at 1.54 Å", "spin_on_each_atom": {"HSE06": 0.006, "DD-PBE0": 0.006, "r²SCAN": 0.005, "PBEsol": 0.004}, "spin_in_its_sphere_in_HSE06": {"s": -0.002, "p": -0.005}, "isotropic_a_MHz": {"HSE06": -11.8, "DD-PBE0": -11.9, "r²SCAN": -13.6, "PBEsol": -8.2}, "core's_part_of_a_in_HSE06_MHz": 0.74, "axial_b_MHz": {"HSE06": 0.64, "DD-PBE0": 0.65, "r²SCAN": 0.55, "PBEsol": 0.54}, "principal_values_in_HSE06_MHz": [-12.5, -12.4, -10.5], "axis_of_b_in_HSE06": "0.77 -0.64 0.00", "quadrupole_coupling_eQVzz/h_MHz": {"HSE06": 4.11, "DD-PBE0": 4.13, "r²SCAN": 4.17, "PBEsol": 3.93}, "η_in_HSE06": 0.1}, {"nucleus": "¹¹B", "count": 2, "place_Å": "-0.64 -2.63 -0.01", "from_the_nearest_atom_with_the_most_spin_Å": 1.52, "neighbours": "2 N at 1.42 to 1.43 Å and 1 C at 1.52 Å", "spin_on_each_atom": {"HSE06": 0.015, "DD-PBE0": 0.015, "r²SCAN": 0.012, "PBEsol": 0.009}, "spin_in_its_sphere_in_HSE06": {"s": -0.001, "p": 0.002}, "isotropic_a_MHz": {"HSE06": -8.05, "DD-PBE0": -8.03, "r²SCAN": -9.37, "PBEsol": -5.77}, "core's_part_of_a_in_HSE06_MHz": -0.29, "axial_b_MHz": {"HSE06": -0.96, "DD-PBE0": -0.97, "r²SCAN": -0.89, "PBEsol": -0.59}, "principal_values_in_HSE06_MHz": [-9.97, -7.2, -6.98], "axis_of_b_in_HSE06": "0.98 -0.21 0.00", "quadrupole_coupling_eQVzz/h_MHz": {"HSE06": 4.07, "DD-PBE0": 4.09, "r²SCAN": 4.13, "PBEsol": 3.86}, "η_in_HSE06": 0.09}, {"nucleus": "¹¹B", "count": 1, "place_Å": "-3.20 1.84 -0.01", "from_the_nearest_atom_with_the_most_spin_Å": 3.9, "neighbours": "3 N at 1.44 Å", "spin_on_each_atom": {"HSE06": -0.002, "DD-PBE0": -0.002, "r²SCAN": -0.002, "PBEsol": 0.0}, "spin_in_its_sphere_in_HSE06": {"s": -0.001, "p": -0.003}, "isotropic_a_MHz": {"HSE06": -4.14, "DD-PBE0": -4.13, "r²SCAN": -4.91, "PBEsol": -3.61}, "core's_part_of_a_in_HSE06_MHz": 0.6, "axial_b_MHz": {"HSE06": 0.79, "DD-PBE0": 0.79, "r²SCAN": 0.8, "PBEsol": 0.7}, "principal_values_in_HSE06_MHz": [-5.11, -4.76, -2.56], "axis_of_b_in_HSE06": "0.87 -0.50 0.00", "quadrupole_coupling_eQVzz/h_MHz": {"HSE06": 3.76, "DD-PBE0": 3.78, "r²SCAN": 3.81, "PBEsol": 3.51}, "η_in_HSE06": 0.07}, {"nucleus": "¹¹B", "count": 2, "place_Å": "1.89 -2.56 -0.01", "from_the_nearest_atom_with_the_most_spin_Å": 2.92, "neighbours": "3 N at 1.43 to 1.46 Å", "spin_on_each_atom": {"HSE06": 0.008, "DD-PBE0": 0.009, "r²SCAN": 0.006, "PBEsol": 0.007}, "spin_in_its_sphere_in_HSE06": {"p": 0.004}, "isotropic_a_MHz": {"HSE06": -3.27, "DD-PBE0": -3.22, "r²SCAN": -3.63, "PBEsol": -2.93}, "core's_part_of_a_in_HSE06_MHz": -0.63, "axial_b_MHz": {"HSE06": -0.65, "DD-PBE0": -0.66, "r²SCAN": -0.57, "PBEsol": -0.53}, "principal_values_in_HSE06_MHz": [-4.57, -2.81, -2.44], "axis_of_b_in_HSE06": "0.97 0.24 0.00", "quadrupole_coupling_eQVzz/h_MHz": {"HSE06": 3.78, "DD-PBE0": 3.8, "r²SCAN": 3.81, "PBEsol": 3.51}, "η_in_HSE06": 0.09}], "agreement_between_methods": {"about": "Each is against HSE06. The overlap is 1 − Σ|s − s′|/Σ(|s| + |s′|) over all atoms, and is 1 where their spins are the same. The counts and the mean are over the shells above that have a principal value of 5 MHz or more in HSE06, and the mean is of the changes' sizes, in the principal value whose axis lies nearest to that of HSE06's largest. DD-PBE0 has nearly HSE06's share of exact exchange in this host, so their agreement is little test.", "DD-PBE0": {"overlap_of_the_atoms'_spins": 0.99, "shells_with_the_same_sign_of_a": "7 of 7", "same_strongest_shell": true, "mean_change_in_the_largest_principal_value_percent": 0}, "r²SCAN": {"overlap_of_the_atoms'_spins": 0.95, "shells_with_the_same_sign_of_a": "7 of 7", "same_strongest_shell": true, "mean_change_in_the_largest_principal_value_percent": 19}, "PBEsol": {"overlap_of_the_atoms'_spins": 0.79, "shells_with_the_same_sign_of_a": "7 of 7", "same_strongest_shell": true, "mean_change_in_the_largest_principal_value_percent": 25}}, "host_crystal": {"space_group": "P6_3/mmc", "primitive_cell_Å": ["2.5040 0.0000 0.0000", "-1.2520 2.1685 0.0000", "0.0000 0.0000 6.6610"], "supercell_matrix": [[-2, 3, -1], [-2, 3, 1], [5, 3, -1]], "nearest_image_Å": 12.8}, "run_times": ["a rough start in PBEsol or PBEsol+U, an HSE06 relaxation, and the couplings in HSE06 and then in the three other methods, in VASP (168 atoms): 1,738 s on 16 vCPUs (AMD EPYC)."]}